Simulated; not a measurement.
{"formula": "NiGaS2", "space_group": "R3m", "property": "relaxed structure and formation energy", "method": {"name": "r²SCAN", "program": "dft", "known_error": "On compounds other than oxides and halides in our tests, it missed measured formation enthalpies by 0.06 eV per atom and volumes by 1.6% on average. Its competing phases and elements may have used any of our builds. Put on one zero, their energies agreed within 0.13 meV per atom in nine of ten, but about one magnetic run in fifty ended in another state."}, "notes": ["A learned potential took the relaxation's first steps, and DFT finished it. No distortion of lower symmetry was looked for, except any that an order of spins or orbitals brings, so the crystal may be unstable against one.", "The hull is built from a list of measured and predicted phases of these elements, in the same method. Most of those were relaxed by a learned potential and then loosely by DFT, which in a few left the potential's cell as it was.", "In our tests the cohesive energies of 22 transition metals missed by 0.4 eV per atom on average, and a compound carries its elements' errors in proportion.", "The states at the Fermi level are averaged over about 0.1 eV.", "A label such as S1 counts that element's sites, in the structure's order.", "Our list of phases has no other structure of this formula, so none was compared."], "values": {"formation_energy_eV_per_atom": -0.57, "energy_above_hull_meV_per_atom": 96, "cohesive_energy_eV_per_atom": 3.92, "band_gap_eV": 0.0, "states_at_fermi_level_per_eV_per_atom": 0.4, "unenhanced_sommerfeld_coefficient_mJ_per_K2_per_mol_of_atoms": 0.95, "density_g_per_cm3": 4.54, "volume_Å3_per_atom": 17.61, "magnetic_order": "none", "dimensions_of_bonding": 3, "is_polar": true, "nearest_neighbours_Å": {"Ni–S": 2.18, "Ga–S": 2.24}, "neighbours": {"Ni": "4 S (3 at 2.18 and 1 at 2.27 Å) [NiS₄ tetrahedron, angles 105 to 113°]", "Ga": "4 S (1 at 2.24 and 3 at 2.35 Å) [GaS₄ tetrahedron, angles 101 to 117°]", "S1": "3 Ni at 2.18 Å and 1 Ga at 2.24 Å", "S2": "1 Ni at 2.27 Å and 3 Ga at 2.35 Å"}, "shortest_distances_of_other_pairs_Å": {"Ni–Ga": 3.51, "Ni–Ni": 3.64, "Ga–Ga": 3.64}, "lowest_mixture_of_other_formulas": [{"formula": "NiGa2S4", "space_group": "P-3m1", "share_of_atoms": 0.77, "formation_energy_eV_per_atom": -0.744, "structure_is_from": "the Materials Project"}, {"formula": "Ni3S2", "space_group": "R32", "share_of_atoms": 0.15, "formation_energy_eV_per_atom": -0.432, "structure_is_from": "the Materials Project"}, {"formula": "Ni5Ga3", "space_group": "Cmmm", "share_of_atoms": 0.08, "formation_energy_eV_per_atom": -0.359, "structure_is_from": "the Materials Project"}], "energy_above_that_mixture_meV_per_atom": 96}, "structure": {"cell": {"a": 3.636, "c": 18.451}, "sites": [["Ni", "3a", 0, 0, 0], ["Ga", "3a", 0, 0, 0.4857], ["S", "3a", 0, 0, 0.3645], ["S", "3a", 0, 0, 0.8768]], "relaxed_in": "r²SCAN", "before_relaxation": {"source": "a calculated one from the Alexandria database", "space_group": "R3m", "cell": {"a": 3.676, "c": 18.61}, "sites": [["Ni", "3a", 0, 0, 0], ["Ga", "3a", 0, 0, 0.4858], ["S", "3a", 0, 0, 0.3636], ["S", "3a", 0, 0, 0.8776]]}}, "notes_on_the_results": {"notes": ["Through its 4 S, Ni shares corners with 6 Ni (Ni–S–Ni 113°) and 6 Ga. Through its 4 S, Ga shares corners with 6 Ni and 6 Ga (Ga–S–Ga 101°).", "The formation energy is relative to ferromagnetic fcc Ni, α-Ga and orthorhombic S₈.", "No lower state came from starting with parallel or opposed spins."]}, "run_times": {"relaxation_and_ground_state": ["The learned potential PET-OMat, first guess at the structure, which DFT may not use (4 atoms): 9 s on 4 vCPUs (Intel Xeon).", "r²SCAN single point, 6 runs: from 4 s (4 atoms, 196 k-points, spin-polarised) to 19 s (8 atoms, 392 k-points, spin-polarised, light settings) on 4 vCPUs, summing to 59 s.", "r²SCAN single point, 2 runs (8 atoms, 392 k-points, spin-polarised, light settings): 9 to 24 s each on 16 vCPUs.", "r²SCAN relaxation (4 atoms, 500 k-points, 5 steps): 7 s on 4 vCPUs (AMD EPYC).", "r²SCAN relaxation (4 atoms, 2,916 k-points, 5 steps): 8 s on 16 vCPUs (AMD EPYC).", "r²SCAN single point with band energies (4 atoms, 784 k-points, bands at 300 k-points): 21 s on 4 vCPUs (Intel Xeon).", "Together these used 17 vCPU-minutes."]}}